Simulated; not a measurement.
{"formula": "CaMg2Se3", "space_group": "Immm", "property": "infrared spectrum", "method": {"name": "r²SCAN, from the harmonic vibrations at Γ and the Born charges", "program": "dft", "known_error": "In our tests of r²SCAN on 200 measured infrared and Raman lines of 41 crystals, half of the frequencies were within 1.6% and nine in ten within 7%, soft ones worst, but no intensity was compared with a measurement."}, "notes": ["By symmetry, the optical modes are 2Ag + 2B2g + 2B3g, seen in Raman spectra alone; and 3B1u + 3B2u + 3B3u, seen in infrared spectra alone.", "Only a few kinds of bond are examined in naming a mode's motion, so it may also stretch others.", "The lines are at their harmonic, transverse frequencies. Stability away from Γ wasn't calculated. Intensities are areas, averaged over directions and for a mole of the formula as it's written. A relative one has the largest as 100, and is null where symmetry forbids the line. Brackets give the direction of the field that is absorbed. Only the main shares of the kinetic energy are given.", "The remaining notes are on the crystal's structure and ground state.", "The gap in r²SCAN is typically 20 to 30% too narrow, by our tests."], "caution": "Some of these results are doubtful; see the notes after them.", "values": {"infrared_active_lines": 9, "strongest_line_cm-1": 197, "its_intensity_km_per_mol": 719, "total_intensity_km_per_mol": 2485, "highest_polar_longitudinal_frequency_cm-1": 304, "lines": [{"frequency_cm-1": 86, "symmetry": "B3u (∥ a)", "relative_intensity": 9, "raman_active": false, "kinetic_energy": "Se 92%"}, {"frequency_cm-1": 101, "symmetry": "B2u (∥ b)", "relative_intensity": 54, "raman_active": false, "kinetic_energy": "Se 66%, Mg 21%", "motion": "stretches Mg–Se"}, {"frequency_cm-1": 119, "symmetry": "B3g", "relative_intensity": null, "raman_active": true, "kinetic_energy": "Mg 83%, Se 17%"}, {"frequency_cm-1": 119, "symmetry": "B2u (∥ b)", "relative_intensity": 40, "raman_active": false, "kinetic_energy": "Mg 63%, Se 26%"}, {"frequency_cm-1": 120, "symmetry": "B2g", "relative_intensity": null, "raman_active": true, "kinetic_energy": "Se 78%, Mg 22%"}, {"frequency_cm-1": 140, "symmetry": "B1u (∥ c)", "relative_intensity": 19, "raman_active": false, "kinetic_energy": "Se 85%"}, {"frequency_cm-1": 142, "symmetry": "B3g", "relative_intensity": null, "raman_active": true, "kinetic_energy": "Se 83%, Mg 17%", "motion": "stretches Mg–Se"}, {"frequency_cm-1": 161, "symmetry": "Ag", "relative_intensity": null, "raman_active": true, "kinetic_energy": "Se 97%"}, {"frequency_cm-1": 165, "symmetry": "B3u (∥ a)", "relative_intensity": 6, "raman_active": false, "kinetic_energy": "Ca 54%, Mg 44%"}, {"frequency_cm-1": 191, "symmetry": "B2g", "relative_intensity": null, "raman_active": true, "kinetic_energy": "Mg 78%, Se 22%", "motion": "stretches Mg–Se"}, {"frequency_cm-1": 197, "symmetry": "B3u (∥ a)", "relative_intensity": 100, "raman_active": false, "kinetic_energy": "Mg 40%, Se 34%, Ca 27%", "motion": "stretches Mg–Se and Ca–Se"}, {"frequency_cm-1": 198, "symmetry": "B1u (∥ c)", "relative_intensity": 94, "raman_active": false, "kinetic_energy": "Mg 45%, Se 39%, Ca 16%", "motion": "stretches Mg–Se and Ca–Se"}, {"frequency_cm-1": 220, "symmetry": "B1u (∥ c)", "relative_intensity": 1, "raman_active": false, "kinetic_energy": "Ca 61%, Mg 36%", "motion": "stretches Ca–Se"}, {"frequency_cm-1": 245, "symmetry": "Ag", "relative_intensity": null, "raman_active": true, "kinetic_energy": "Mg 97%", "motion": "stretches Mg–Se"}, {"frequency_cm-1": 245, "symmetry": "B2u (∥ b)", "relative_intensity": 22, "raman_active": false, "kinetic_energy": "Ca 64%, Se 35%", "motion": "stretches Ca–Se"}]}, "structure": {"cell": {"a": 3.962, "b": 5.699, "c": 11.921}, "sites": [["Ca", "2a", 0, 0, 0], ["Mg", "4i", 0, 0, 0.333], ["Se", "2d", 0.5, 0, 0.5], ["Se", "4j", 0.5, 0, 0.1786]], "relaxed_in": "r²SCAN", "starting_structure": "a calculated one from the Alexandria database"}, "ground_state": {"method": "r²SCAN", "program": "dft", "energy_above_hull_meV_per_atom": 38, "magnetic_order": "none"}, "notes_on_the_results": {"notes": ["The second strongest line, at 198 cm⁻¹, is 94% as strong as the strongest, so a small error could make them change places.", "The Born charges, as means over directions and each element's atoms, are 2.33 for Ca, 2.45 for Mg and −2.41 for Se."]}, "run_times": {"this_property": ["r²SCAN DFPT Γ-point phonons, permittivity and Born charges with their ground state (6 atoms, 120 k-points, further k-points of its own for the field's response): 37 s on 16 vCPUs (AMD EPYC)."]}}